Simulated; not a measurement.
{"formula": "K2Si4O9", "space_group": "P6_3/m", "property": "relaxed structure and ground state", "method": {"name": "SCAN", "program": "VASP 6.6.1", "in_general": "The crystal is relaxed with density functional theory in VASP, a plane-wave PAW code, using SCAN, a meta-GGA functional, with spin. DFT starts from a learned potential's guess (PET-MAD or PET-OMat) where that lies near the starting structure, and from the starting structure too where the guess goes far. A few collinear magnetic orders are tried wherever a moment survives, and the relaxation keeps the starting symmetry unless such an order lowers it. All this is at 0 K, for perfectly ordered crystals, without zero-point energy, spin–orbit coupling, a Hubbard U or long-range dispersion forces. VASP gives the energies, forces and stresses, and our own optimiser moves the atoms and the cell, with the stress corrected for the finite cutoff."}, "values": {"volume_Å3_per_atom": 11.97, "density_g_per_cm3": 3.09, "formation_energy_eV_per_atom": -2.885, "band_gap_eV": 5.54, "least_direct_gap_eV": 5.87, "magnetic_order": "none"}, "structure": {"cell": {"a": 6.601, "c": 9.519}, "sites": [["K", "4f", "1/3", "2/3", 0.0571], ["Si", "2b", 0, 0, 0], ["Si", "6h", 0.3649, 0.1307, 0.25], ["O", "6h", 0.4906, 0.4175, 0.25], ["O", "12i", 0.0204, 0.7893, 0.6062]], "relaxed_in": "SCAN", "starting_structure": "a measured one from the Crystallography Open Database", "before_relaxation": {"space_group": "P6_3/m", "cell": {"a": 6.612, "c": 9.51}, "sites": [["K", "4f", "1/3", "2/3", 0.0578], ["Si", "2b", 0, 0, 0], ["Si", "6h", 0.3653, 0.1319, 0.25], ["O", "6h", 0.4915, 0.4181, 0.25], ["O", "12i", 0.023, 0.7909, 0.6061]]}}, "measured": ["Measured at an unlisted temperature: a = 6.612 Å and c = 9.510 Å (Swanson and Prewitt, American Mineralogist 68, 581, 1983; COD 9000877). That crystal was made under high pressure. The relaxed volume is 0.2% smaller. In the measured cell, the relaxed fractional coordinates put every atom within 0.02 Å of its measured place."], "notes_on_the_results": {"notes": ["Relaxed K₂Si₄O₉: space group P6_3/m, 30 atoms in the primitive cell, 11.97 Å³ per atom, 3.09 g/cm³", "Neighbours: K has 12 O at 2.78 to 3.29 Å. Si1 has 6 O at 1.78 Å [SiO₆ octahedron]. Si2 has 4 O (2 at 1.59, 1 at 1.64 and 1 at 1.66 Å) [SiO₄ tetrahedron, angles 104 to 118°]. O1 has 2 Si at 1.64 and 1.66 Å (134° apart) and 4 K (2 at 2.98 and 2 at 3.29 Å). O2 has 2 Si at 1.59 and 1.78 Å (141° apart) and 2 K at 2.78 and 3.00 Å. The shortest Si–Si distance is 3.05 Å, K–Si 3.41 Å and K–K 3.67 Å.", "Formation energy: −2.885 eV per atom, from bcc K (space group Im-3m), Si (space group Fd-3m) and O₂ molecules.", "Magnetism: no moments survive from a start with parallel spins.", "Band gap (SCAN): 5.54 eV, indirect, from M to Γ. The least direct gap is 5.87 eV, at Γ."]}, "run_times": {"this_calculation": ["The learned potential PET-MAD, first guess at the structure, which DFT may not use (30 atoms): 11 s on 4 vCPUs (AMD EPYC).", "VASP, SCAN single point (30 atoms, 18 k-points, spin-polarised, light settings): 7.1 min on 4 vCPUs (AMD EPYC).", "VASP, SCAN single point (30 atoms, 100 k-points): 3.0 min on 16 vCPUs (AMD EPYC).", "The learned potential PET-OMat, finite-difference Hessian to precondition DFT's relaxation (30 atoms): 12 s on 4 vCPUs (Intel Xeon).", "VASP, SCAN relaxation (30 atoms, 18 k-points, 5 steps): 5.0 min on 16 vCPUs (Intel Xeon).", "VASP, SCAN single point with band energies (30 atoms, 48 k-points, bands at 84 k-points): 13 min on 16 vCPUs (AMD EPYC).", "Together these used 6.1 vCPU-hours."]}}